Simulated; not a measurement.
{"formula": "C6H4ClN3O4", "space_group": "P2_1", "property": "Bader charges", "method": {"name": "r²SCAN+rVV10, with Bader's analysis of the density", "program": "our DFT code", "known_error": "In our tests on over 100 crystals, our DFT code's and VASP's mean charges of an element differed by 0.01 e in the median, and by about 0.3 e at most, in perchlorates, where our DFT code's match a calculation with all the electrons."}, "notes": ["Sites are numbered by element in the order of the structure's list, and are given only where an element's atoms differ by 0.05 e or more.", "A Bader charge is not an oxidation state: in a salt it's usually smaller, and in an alloy it also counts how the atoms share the space.", "Our own script averages the atoms' charges, and gives any maximum of the density on a bond between two like atoms of a non-metal or metalloid to those atoms.", "The remaining notes are on the crystal's structure and ground state.", "In a crystal of molecules, the gap in r²SCAN+rVV10 was typically 35 to 45% narrower than by G₀W₀ in our tests."], "caution": "The crystal's structure or ground state is in some doubt; see the notes after the results.", "structure": {"cell": {"a": 8.058, "b": 3.587, "c": 13.281, "beta": 86.66}, "sites": [["C", "2a", 0.0263, -0.0463, 0.2806], ["C", "2a", 0.0575, 1, 0.1783], ["C", "2a", 0.1457, 0.0384, 0.3499], ["C", "2a", 0.2104, 0.1403, 0.1431], ["C", "2a", 0.2946, 0.185, 0.3147], ["C", "2a", 0.3352, 0.2507, 0.2096], ["H", "2a", 0.0341, 0.423, 0.8743], ["H", "2a", 0.1193, -0.0056, 0.4298], ["H", "2a", 0.4362, 0.9637, 0.7674], ["H", "2a", 0.4911, 0.9582, 0.8925], ["O", "2a", 0.1454, 0.9945, 0.9817], ["O", "2a", 0.1478, 0.1943, 0.5954], ["O", "2a", 0.2417, 0.279, 0.7437], ["O", "2a", 0.3621, 0.3379, 0.0006], ["N", "2a", 0.1314, 0.3001, 0.6834], ["N", "2a", 0.2401, 0.159, 0.0353], ["N", "2a", 0.4801, 0.4017, 0.1809], ["Cl", "2a", 0.4412, 0.3054, 0.398]], "relaxed_in": "r²SCAN+rVV10", "starting_structure": "a measured one from the Crystallography Open Database"}, "values": {"mean_charges_e": {"C": 0.24, "H": 0.34, "O": -0.5, "N": -0.21, "Cl": -0.18}, "charges_of_unlike_sites_e": {"C1": 0.28, "C2": 0.05, "C3": 0.06, "C4": 0.29, "C5": 0.09, "C6": 0.67, "H1": 0.19, "H2": 0.16, "H3": 0.51, "H4": 0.51, "N1": 0.33, "N2": 0.33, "N3": -1.29}, "mean_basin_volumes_Å3": {"C": 8.9, "H": 3.8, "O": 16.0, "N": 9.9, "Cl": 27.8}}, "ground_state": {"method": "r²SCAN+rVV10", "program": "our DFT code", "energy_above_hull_meV_per_atom": 546, "magnetic_order": "none"}, "notes_on_the_results": {"notes": ["The remaining notes are on the crystal's structure and ground state.", "The crystal's relaxation moved far from the starting structure."]}, "run_times": {"this_property": ["Our DFT code, r²SCAN+rVV10 single point with Bader charges (36 atoms, 120 k-points): 29 s on 16 vCPUs (AMD EPYC)."]}}